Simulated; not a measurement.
{"series": "A free film of Hf0.5Zr0.5O2 with faces that come from the fluorite cube's {111}, 5 layers of cations thick, at its crystal's own lattice, with 3 × (HCl taken up) on each face of the cell", "what_changes": "the phase and its face", "about": "These values are gathered from the members' own records, and the series may have further members that aren't given here. A pair of members is compared in the methods that have both. The methods disagree on it if two put it in opposite orders, each by more than any stated margin, and it's otherwise too close to tell if one is within that margin. Signs are counted likewise. A percentage is null where the mean size is within the margin. Agreement between methods doesn't show that they're right.", "quantities": [{"quantity": "the mean surface energy of its two faces, against free HCl at 0 K, in J/m²", "methods_and_checks": ["Single points, in VASP unless another code is named, on r²SCAN+rVV10 structures that the learned potential PET-MAD searched, at 0 K with static nuclei. One-shot HSE06 is HSE06's energy and levels on r²SCAN+rVV10's orbitals, without self-consistency. It hasn't been checked against measurements. A search with twice the effort, from another seed, found a lower form, by over 0.02 J/m², in 3 of 34 films with an ending or moved ions that keep their phase. The largest gain was 0.09 J/m², or 8% of their mean surface energy. The records give the forms so found, but a film with no such start may have missed as much."], "members": [{"member": "monoclinic (P2₁/c), (-111)", "r²SCAN+rVV10": -0.228, "r²SCAN": -0.241, "PBEsol": -0.314, "LDA": -0.534, "one-shot HSE06": -0.214}, {"member": "monoclinic (P2₁/c), (111)", "r²SCAN+rVV10": 0.064, "r²SCAN": 0.025, "PBEsol": -0.011, "LDA": -0.175, "one-shot HSE06": 0.046}, {"member": "polar orthorhombic (Pca2₁), (111)", "note": "Its faces have over 11 μC/cm² of uncancelled charge."}, {"member": "tetragonal (P4₂/nmc), (101)", "note": "A film that we count as having left this phase is 0.04 J/m² lower in r²SCAN+rVV10. The bare film that its change counts from is only metastable, 0.03 J/m² over one that has left the phase, in r²SCAN+rVV10.", "r²SCAN+rVV10": -0.123, "r²SCAN": -0.177, "PBEsol": -0.192, "LDA": -0.306, "one-shot HSE06": -0.147}], "agreement": {"margin": 0.02, "all methods": {"on_each_member's_sign": {"agree": 2, "disagree": 1}, "on_each_pair's_order": {"agree": 3, "disagree": 0}}, "r²SCAN against r²SCAN+rVV10": {"on_each_member's_sign": {"agree": 3, "disagree": 0}, "on_each_pair's_order": {"agree": 3, "disagree": 0}, "mean_difference": -0.0353, "mean_absolute_difference_as_percent_of_the_mean_size": 25.5, "mean_absolute_difference_in_changes_between_members_as_percent_of_their_mean_size": 14.0}, "PBEsol against r²SCAN+rVV10": {"on_each_member's_sign": {"agree": 2, "disagree": 0, "too_close_to_tell": 1}, "on_each_pair's_order": {"agree": 3, "disagree": 0}, "mean_difference": -0.0767, "mean_absolute_difference_as_percent_of_the_mean_size": 55.4, "mean_absolute_difference_in_changes_between_members_as_percent_of_their_mean_size": 5.8}, "LDA against r²SCAN+rVV10": {"on_each_member's_sign": {"agree": 2, "disagree": 1}, "on_each_pair's_order": {"agree": 3, "disagree": 0}, "mean_difference": -0.243, "mean_absolute_difference_as_percent_of_the_mean_size": 175.4, "mean_absolute_difference_in_changes_between_members_as_percent_of_their_mean_size": 42.1}, "one-shot HSE06 against r²SCAN+rVV10": {"on_each_member's_sign": {"agree": 3, "disagree": 0}, "on_each_pair's_order": {"agree": 3, "disagree": 0}, "mean_difference": -0.00933, "mean_absolute_difference_as_percent_of_the_mean_size": 13.5, "mean_absolute_difference_in_changes_between_members_as_percent_of_their_mean_size": 13.0}}}, {"quantity": "the film's energy over the compound's usual crystal, against free HCl at 0 K, in meV per cation", "methods_and_checks": ["Single points, in VASP unless another code is named, on r²SCAN+rVV10 structures that the learned potential PET-MAD searched, at 0 K with static nuclei. One-shot HSE06 is HSE06's energy and levels on r²SCAN+rVV10's orbitals, without self-consistency. It hasn't been checked against measurements. A search with twice the effort, from another seed, found a lower form, by over 0.02 J/m², in 3 of 34 films with an ending or moved ions that keep their phase. The largest gain was 0.09 J/m², or 8% of their mean surface energy. The records give the forms so found, but a film with no such start may have missed as much."], "members": [{"member": "monoclinic (P2₁/c), (-111)", "r²SCAN+rVV10": -62.7, "r²SCAN": -66.1, "PBEsol": -86.2, "LDA": -146.7, "one-shot HSE06": -58.8}, {"member": "monoclinic (P2₁/c), (111)", "r²SCAN+rVV10": 19.5, "r²SCAN": 7.5, "PBEsol": -3.3, "LDA": -53.6, "one-shot HSE06": 14.0}, {"member": "polar orthorhombic (Pca2₁), (111)", "note": "Its faces have over 11 μC/cm² of uncancelled charge.", "r²SCAN+rVV10": 40.8, "r²SCAN": 48.6, "PBEsol": 38.4, "LDA": -24.0, "one-shot HSE06": 70.4}, {"member": "tetragonal (P4₂/nmc), (101)", "note": "A film that we count as having left this phase is 0.04 J/m² lower in r²SCAN+rVV10. The bare film that its change counts from is only metastable, 0.03 J/m² over one that has left the phase, in r²SCAN+rVV10.", "r²SCAN+rVV10": 60.3, "r²SCAN": 64.4, "PBEsol": 52.7, "LDA": -1.5, "one-shot HSE06": 84.5}], "agreement": {"margin": 3.0, "all methods": {"on_each_member's_sign": {"agree": 1, "disagree": 2, "too_close_to_tell": 1}, "on_each_pair's_order": {"agree": 6, "disagree": 0}}, "r²SCAN against r²SCAN+rVV10": {"on_each_member's_sign": {"agree": 4, "disagree": 0}, "on_each_pair's_order": {"agree": 6, "disagree": 0}, "mean_difference": -0.875, "mean_absolute_difference_as_percent_of_the_mean_size": 14.9, "mean_absolute_difference_in_changes_between_members_as_percent_of_their_mean_size": 17.1}, "PBEsol against r²SCAN+rVV10": {"on_each_member's_sign": {"agree": 3, "disagree": 1}, "on_each_pair's_order": {"agree": 6, "disagree": 0}, "mean_difference": -14.1, "mean_absolute_difference_as_percent_of_the_mean_size": 30.7, "mean_absolute_difference_in_changes_between_members_as_percent_of_their_mean_size": 20.1}, "LDA against r²SCAN+rVV10": {"on_each_member's_sign": {"agree": 1, "disagree": 2, "too_close_to_tell": 1}, "on_each_pair's_order": {"agree": 6, "disagree": 0}, "mean_difference": -70.9, "mean_absolute_difference_as_percent_of_the_mean_size": 154.8, "mean_absolute_difference_in_changes_between_members_as_percent_of_their_mean_size": 19.2}, "one-shot HSE06 against r²SCAN+rVV10": {"on_each_member's_sign": {"agree": 4, "disagree": 0}, "on_each_pair's_order": {"agree": 6, "disagree": 0}, "mean_difference": 13.1, "mean_absolute_difference_as_percent_of_the_mean_size": 34.5, "mean_absolute_difference_in_changes_between_members_as_percent_of_their_mean_size": 32.2}}}, {"quantity": "the film's gap, in eV", "methods_and_checks": ["Single points, in VASP unless another code is named, on r²SCAN+rVV10 structures that the learned potential PET-MAD searched, at 0 K with static nuclei. One-shot HSE06 is HSE06's energy and levels on r²SCAN+rVV10's orbitals, without self-consistency. The crystals' ionisation energies in HSE06, one-shot or self-consistent, against 9 from photoemission on oxides and GaN: 7% off on average (our mark is 10%), and 3 are too large in size; the changes between them are 71% off (mark 50%), and 24 of 27 go the right way. This missed our marks. A search with twice the effort, from another seed, found a lower form, by over 0.02 J/m², in 3 of 34 films with an ending or moved ions that keep their phase. The largest gain was 0.09 J/m², or 8% of their mean surface energy. The records give the forms so found, but a film with no such start may have missed as much. With hydrogen on the faces, the levels depend on which of several nearly tied arrangements is lowest. In 33 of our first 94 watered films with several forms, those within 0.1 eV of each other differed by over 0.5 eV in the vacuum's step, and by up to 1.9 eV, or 30% of an ionisation energy. One-shot gaps are wider than self-consistent ones by 10% in TiO2, 32% in CeO2, and within 5% of them in our other compounds that had both."], "members": [{"member": "monoclinic (P2₁/c), (-111)", "r²SCAN+rVV10": 3.65, "one-shot HSE06": 4.76}, {"member": "monoclinic (P2₁/c), (111)", "r²SCAN+rVV10": 3.41, "one-shot HSE06": 4.52}, {"member": "polar orthorhombic (Pca2₁), (111)", "note": "Its faces have over 11 μC/cm² of uncancelled charge.", "r²SCAN+rVV10": 2.24, "one-shot HSE06": 3.39}, {"member": "tetragonal (P4₂/nmc), (101)", "note": "A film that we count as having left this phase is 0.04 J/m² lower in r²SCAN+rVV10. The bare film that its change counts from is only metastable, 0.03 J/m² over one that has left the phase, in r²SCAN+rVV10.", "r²SCAN+rVV10": 4.03, "one-shot HSE06": 5.17}], "agreement": {"margin": 0.05, "one-shot HSE06 against r²SCAN+rVV10": {"on_each_member's_sign": {"agree": 4, "disagree": 0}, "on_each_pair's_order": {"agree": 6, "disagree": 0}, "mean_difference": 1.13, "mean_absolute_difference_as_percent_of_the_mean_size": 33.8, "mean_absolute_difference_in_changes_between_members_as_percent_of_their_mean_size": 2.7}}}, {"quantity": "the crystal's ionisation energy through the film's faces, as their mean, in eV", "methods_and_checks": ["Single points, in VASP unless another code is named, on r²SCAN+rVV10 structures that the learned potential PET-MAD searched, at 0 K with static nuclei. One-shot HSE06 is HSE06's energy and levels on r²SCAN+rVV10's orbitals, without self-consistency. The crystals' ionisation energies in HSE06, one-shot or self-consistent, against 9 from photoemission on oxides and GaN: 7% off on average (our mark is 10%), and 3 are too large in size; the changes between them are 71% off (mark 50%), and 24 of 27 go the right way. This missed our marks. A search with twice the effort, from another seed, found a lower form, by over 0.02 J/m², in 3 of 34 films with an ending or moved ions that keep their phase. The largest gain was 0.09 J/m², or 8% of their mean surface energy. The records give the forms so found, but a film with no such start may have missed as much. With hydrogen on the faces, the levels depend on which of several nearly tied arrangements is lowest. In 33 of our first 94 watered films with several forms, those within 0.1 eV of each other differed by over 0.5 eV in the vacuum's step, and by up to 1.9 eV, or 30% of an ionisation energy. One-shot gaps are wider than self-consistent ones by 10% in TiO2, 32% in CeO2, and within 5% of them in our other compounds that had both."], "members": [{"member": "monoclinic (P2₁/c), (-111)", "r²SCAN+rVV10": 8.74, "one-shot HSE06": 9.47}, {"member": "monoclinic (P2₁/c), (111)", "r²SCAN+rVV10": 9.05, "one-shot HSE06": 9.78}, {"member": "polar orthorhombic (Pca2₁), (111)", "note": "Its faces have over 11 μC/cm² of uncancelled charge."}, {"member": "tetragonal (P4₂/nmc), (101)", "note": "A film that we count as having left this phase is 0.04 J/m² lower in r²SCAN+rVV10. The bare film that its change counts from is only metastable, 0.03 J/m² over one that has left the phase, in r²SCAN+rVV10.", "r²SCAN+rVV10": 8.44, "one-shot HSE06": 9.14}], "agreement": {"margin": 0.05, "one-shot HSE06 against r²SCAN+rVV10": {"on_each_member's_sign": {"agree": 3, "disagree": 0}, "on_each_pair's_order": {"agree": 3, "disagree": 0}, "mean_difference": 0.72, "mean_absolute_difference_as_percent_of_the_mean_size": 8.2, "mean_absolute_difference_in_changes_between_members_as_percent_of_their_mean_size": 4.9}}}, {"quantity": "the energy of the change from the bare film, against free HCl at 0 K, in eV for each (HCl taken up)", "methods_and_checks": ["Single points, in VASP unless another code is named, on r²SCAN+rVV10 structures that the learned potential PET-MAD searched, at 0 K with static nuclei. One-shot HSE06 is HSE06's energy and levels on r²SCAN+rVV10's orbitals, without self-consistency. It hasn't been checked against measurements. A search with twice the effort, from another seed, found a lower form, by over 0.02 J/m², in 3 of 34 films with an ending or moved ions that keep their phase. The largest gain was 0.09 J/m², or 8% of their mean surface energy. The records give the forms so found, but a film with no such start may have missed as much."], "members": [{"member": "monoclinic (P2₁/c), (-111)", "r²SCAN+rVV10": -1.516, "r²SCAN": -1.315, "PBEsol": -1.318, "LDA": -1.716, "one-shot HSE06": -1.186}, {"member": "monoclinic (P2₁/c), (111)", "r²SCAN+rVV10": -1.61, "r²SCAN": -1.412, "PBEsol": -1.376, "LDA": -1.787, "one-shot HSE06": -1.272}, {"member": "polar orthorhombic (Pca2₁), (111)", "note": "Its faces have over 11 μC/cm² of uncancelled charge.", "r²SCAN+rVV10": -1.563, "r²SCAN": -1.355, "PBEsol": -1.331, "LDA": -1.726, "one-shot HSE06": -1.209}, {"member": "tetragonal (P4₂/nmc), (101)", "note": "A film that we count as having left this phase is 0.04 J/m² lower in r²SCAN+rVV10. The bare film that its change counts from is only metastable, 0.03 J/m² over one that has left the phase, in r²SCAN+rVV10.", "r²SCAN+rVV10": -1.529, "r²SCAN": -1.363, "PBEsol": -1.321, "LDA": -1.642, "one-shot HSE06": -1.245}], "agreement": {"margin": 0.03, "all methods": {"on_each_member's_sign": {"agree": 4, "disagree": 0}, "on_each_pair's_order": {"agree": 2, "disagree": 2, "too_close_to_tell": 2}}, "r²SCAN against r²SCAN+rVV10": {"on_each_member's_sign": {"agree": 4, "disagree": 0}, "on_each_pair's_order": {"agree": 4, "disagree": 0, "too_close_to_tell": 2}, "mean_difference": 0.193, "mean_absolute_difference_as_percent_of_the_mean_size": 12.4, "mean_absolute_difference_in_changes_between_members_as_percent_of_their_mean_size": 40.8}, "PBEsol against r²SCAN+rVV10": {"on_each_member's_sign": {"agree": 4, "disagree": 0}, "on_each_pair's_order": {"agree": 3, "disagree": 0, "too_close_to_tell": 3}, "mean_difference": 0.218, "mean_absolute_difference_as_percent_of_the_mean_size": 14.0, "mean_absolute_difference_in_changes_between_members_as_percent_of_their_mean_size": 41.8}, "LDA against r²SCAN+rVV10": {"on_each_member's_sign": {"agree": 4, "disagree": 0}, "on_each_pair's_order": {"agree": 4, "disagree": 0, "too_close_to_tell": 2}, "mean_difference": -0.163, "mean_absolute_difference_as_percent_of_the_mean_size": 10.5, "mean_absolute_difference_in_changes_between_members_as_percent_of_their_mean_size": 87.0}, "one-shot HSE06 against r²SCAN+rVV10": {"on_each_member's_sign": {"agree": 4, "disagree": 0}, "on_each_pair's_order": {"agree": 2, "disagree": 1, "too_close_to_tell": 3}, "mean_difference": 0.326, "mean_absolute_difference_as_percent_of_the_mean_size": 21.0, "mean_absolute_difference_in_changes_between_members_as_percent_of_their_mean_size": 69.0}}}, {"quantity": "the mean surface stress, in N/m", "methods_and_checks": ["Single points, in VASP unless another code is named, on r²SCAN+rVV10 structures that the learned potential PET-MAD searched, at 0 K with static nuclei. One-shot HSE06 is HSE06's energy and levels on r²SCAN+rVV10's orbitals, without self-consistency. It hasn't been checked against measurements. A search with twice the effort, from another seed, found a lower form, by over 0.02 J/m², in 3 of 34 films with an ending or moved ions that keep their phase. The largest gain was 0.09 J/m², or 8% of their mean surface energy. The records give the forms so found, but a film with no such start may have missed as much."], "members": [{"member": "monoclinic (P2₁/c), (-111)", "r²SCAN+rVV10": -2.85}, {"member": "monoclinic (P2₁/c), (111)", "r²SCAN+rVV10": -1.56}, {"member": "polar orthorhombic (Pca2₁), (111)", "note": "Its faces have over 11 μC/cm² of uncancelled charge."}, {"member": "tetragonal (P4₂/nmc), (101)", "note": "A film that we count as having left this phase is 0.04 J/m² lower in r²SCAN+rVV10. The bare film that its change counts from is only metastable, 0.03 J/m² over one that has left the phase, in r²SCAN+rVV10.", "r²SCAN+rVV10": -0.12}]}]}